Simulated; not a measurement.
{"conductor": "Cu (fcc)", "boundary": "Σ9 (221)[1-10] symmetric tilt boundary", "disorientation_deg": 38.9, "guest": "Al", "series": ["The resistance that guests add to the Σ9 (221)[1-10] symmetric tilt boundary of Cu (fcc)", "The resistance that Al adds to conductors' grain boundaries"], "method": "Landauer transmission at zero bias between two semi-infinite perfect crystals, from plane-wave PAW DFT in our DFT code, in r²SCAN, PBEsol and LAK (the meta-GGA of Lebeda, Aschebrock and Kümmel), all on one structure. The junction's potential comes from a slab of 80 atoms, with about 15 Å or more of each crystal, k-points that span 38 Å or more, a Gaussian smearing of 0.1 eV and no search for lower electronic states. Each crystal's potential comes from a bulk run of its own. The plane waves fade out smoothly around 450 eV in r²SCAN, 360 eV in PBEsol and 570 eV in LAK. The conductance per area, G, is averaged over the electrons' energies at 300 K, with the atoms at rest, and is summed over 1,712 inequivalent k-points in r²SCAN, which the program refined. With G₁ and G₂ the perfect crystals' ballistic conductances, the specific resistance is 1/G − (1/G₁ + 1/G₂)/2, a formula that takes the arriving electrons' directions to be randomised. 1 fΩ m² is 10⁻¹⁵ Ω m². Those sizes and methods are of the cell with 5.21 guests per nm². The clean boundary has the same cutoffs, in its own repeat.", "structure_found_by": "The clean boundary is flat, ordered and at 0 K. 1,177 trials on interatomic potentials, ranked by the learned potential PET-MAD, proposed its forms. r²SCAN relaxed the best in a periodic bicrystal, whose boundaries are about 12 Å apart, and this is the lowest that ended soundly, or the simplest that ties with it. It was then set between two perfect crystals at r²SCAN's lattice, which were held at the offset of that bicrystal's grains, and r²SCAN relaxed the 18 Å between them again, in a slab with about 7 Å or more of each. At 1.3 guests per nm², a learned potential proposed the guest's sites, r²SCAN relaxed 6 of them, and the lowest sound one was taken. Each denser cell starts from that site in a smaller repeat, with no new search, so it needn't be the lowest form at its coverage, and whether it would form wasn't calculated. Every cell was relaxed as a bicrystal with guests at one of its two boundaries, whose grains could part and slide, and then between perfect crystals as the clean one was. The guests are an ordered array, and not a random one. The dilute guest had no moment over 0.1 μB, so no cell has spin.", "tests": "On 15 ordered grain boundaries in 11 conductors, 25 Å of each crystal in the slab changed the resistance by at most 0.5%. Relaxing a region about 10 Å thicker around each of those boundaries changed its resistance by at most 2%. As a second code, SIESTA with TBtrans repeated 200 of our smaller ordered boundaries in PBEsol, on the same structures and by the same formula. Of those, 95 had a guest, and 183 were drawn at random. It gave no result on 2 more. Our DFT code's whole resistance differed from SIESTA's by a median 1.3%, and by at most 20%. In seven null tests, in which the guest was the host's own atom in a shaken supercell, the resistance came within 1.5% of the clean boundary's, and our margin for a real change is twice that. Without the refined run, what the guests add in the main method moved by a median 0.2% of the clean boundary's resistance, and by at most 3%, in 51 cells of 19 cases. A null test at copper's coherent twin was then 3.6% off, so without that run the margin is 7% at a boundary that reflects under a tenth.", "lab_check": "We found no usable measurement of what a known amount of an impurity adds to a boundary's resistance. On elemental metals' clean boundaries this method missed its lab check, as in earlier studies, since real polycrystals resisted up to several times as much.", "the_dilute_site": {"about": "In r²SCAN, PBEsol and RPBE, on r²SCAN's structures, scaled to each method's lattice, at a fixed length and at 0 K. A negative energy favours the boundary over the guest's lowest site in the bulk. In 20 tests, twice the area moved such an energy by about 0.04 eV on average (3 to 6% of the mean size), and by 0.2 eV at most. The lab check above isn't of these energies.", "sort": "in place of Cu", "distance_from_the_boundary's_plane_A": 1.52, "segregation_energy_eV": {"r²SCAN": -0.02, "PBEsol": -0.05, "RPBE": -0.01}}, "by_coverage": [{"guests_per_nm2": 1.3, "guests'_spacing_along_their_rows_and_between_those_A": [9.1, 8.4], "doubts": ["Some of these results are doubtful; see the notes after them."], "results": {"r²SCAN": {"specific_resistance_fOhm_m2": 0.255, "conductance_per_fOhm_m2": 0.8833, "perfect_crystal's_ballistic_conductance_per_fOhm_m2": 1.14, "percent_of_channels_reflected": 22.5, "program's_estimate_of_the_k_sum's_error_in_the_conductance_percent": 0.5}, "PBEsol": {"specific_resistance_fOhm_m2": 0.249, "conductance_per_fOhm_m2": 0.8877, "perfect_crystal's_ballistic_conductance_per_fOhm_m2": 1.14, "percent_of_channels_reflected": 22.1, "program's_estimate_of_the_k_sum's_error_in_the_conductance_percent": 0.5}, "LAK": {"specific_resistance_fOhm_m2": 0.263, "conductance_per_fOhm_m2": 0.8757, "perfect_crystal's_ballistic_conductance_per_fOhm_m2": 1.14, "percent_of_channels_reflected": 23.0, "program's_estimate_of_the_k_sum's_error_in_the_conductance_percent": 0.6}}, "clean_boundary's_specific_resistance_fOhm_m2": {"r²SCAN": 0.25, "PBEsol": 0.247, "LAK": 0.255}, "added_resistance_fOhm_m2": {"r²SCAN": 0.005, "PBEsol": 0.003, "LAK": 0.008}, "added_as_percent_of_the_clean": {"r²SCAN": 2, "PBEsol": 1, "LAK": 3}, "agreement": "The change is within our margin of 3% in some of the methods.", "in_r²SCAN": {"guest's_neighbours_within_1.25_times_its_shortest_bonds_A": {"Cu": [2.5, 2.5, 2.51, 2.51, 2.54, 2.54, 2.6, 2.6, 2.6, 2.62, 2.62, 3.02]}, "widening_over_the_clean_boundary_A": 0.02, "grains'_slide_from_the_start_A": 0.02, "largest_change_in_a_distance_under_3.5_A_from_the_start_A": 0.01, "guest's_Bader_charge_e": 1.69}, "notes_on_the_results": {"doubts": ["In r²SCAN and PBEsol and LAK this cell or the clean one lacks the second, refined self-consistent run, so their difference is less sure."]}}, {"guests_per_nm2": 2.61, "guests'_spacing_along_their_rows_and_between_those_A": [5.1, 7.6], "doubts": ["Some of these results are doubtful; see the notes after them."], "results": {"r²SCAN": {"specific_resistance_fOhm_m2": 0.274, "conductance_per_fOhm_m2": 0.868, "perfect_crystal's_ballistic_conductance_per_fOhm_m2": 1.14, "percent_of_channels_reflected": 23.8, "program's_estimate_of_the_k_sum's_error_in_the_conductance_percent": 0.4}, "PBEsol": {"specific_resistance_fOhm_m2": 0.269, "conductance_per_fOhm_m2": 0.8722, "perfect_crystal's_ballistic_conductance_per_fOhm_m2": 1.14, "percent_of_channels_reflected": 23.5, "program's_estimate_of_the_k_sum's_error_in_the_conductance_percent": 0.4}, "LAK": {"specific_resistance_fOhm_m2": 0.285, "conductance_per_fOhm_m2": 0.8592, "perfect_crystal's_ballistic_conductance_per_fOhm_m2": 1.14, "percent_of_channels_reflected": 24.5, "program's_estimate_of_the_k_sum's_error_in_the_conductance_percent": 0.5}}, "clean_boundary's_specific_resistance_fOhm_m2": {"r²SCAN": 0.25, "PBEsol": 0.247, "LAK": 0.255}, "added_resistance_fOhm_m2": {"r²SCAN": 0.025, "PBEsol": 0.023, "LAK": 0.03}, "added_as_percent_of_the_clean": {"r²SCAN": 10, "PBEsol": 9, "LAK": 12}, "agreement": "All 3 methods with a value have it raise the resistance, by 9% to 12%.", "in_r²SCAN": {"guest's_neighbours_within_1.25_times_its_shortest_bonds_A": {"Cu": [2.51, 2.51, 2.51, 2.51, 2.53, 2.53, 2.61, 2.61, 2.61, 2.62, 2.62, 3.01]}, "widening_over_the_clean_boundary_A": 0.04, "grains'_slide_from_the_start_A": 0.06, "largest_change_in_a_distance_under_3.5_A_from_the_start_A": 0.06, "guest's_Bader_charge_e": 1.68}, "notes_on_the_results": {"doubts": ["In r²SCAN and PBEsol and LAK this cell or the clean one lacks the second, refined self-consistent run, so their difference is less sure."]}}, {"guests_per_nm2": 5.21, "guests'_spacing_along_their_rows_and_between_those_A": [2.5, 7.6], "doubts": ["Some of these results are doubtful; see the notes after them."], "results": {"r²SCAN": {"specific_resistance_fOhm_m2": 0.315, "conductance_per_fOhm_m2": 0.8386, "perfect_crystal's_ballistic_conductance_per_fOhm_m2": 1.14, "percent_of_channels_reflected": 26.4, "program's_estimate_of_the_k_sum's_error_in_the_conductance_percent": 0.4}, "PBEsol": {"specific_resistance_fOhm_m2": 0.304, "conductance_per_fOhm_m2": 0.8465, "perfect_crystal's_ballistic_conductance_per_fOhm_m2": 1.14, "percent_of_channels_reflected": 25.8, "program's_estimate_of_the_k_sum's_error_in_the_conductance_percent": 0.4}, "LAK": {"specific_resistance_fOhm_m2": 0.331, "conductance_per_fOhm_m2": 0.8261, "perfect_crystal's_ballistic_conductance_per_fOhm_m2": 1.14, "percent_of_channels_reflected": 27.4, "program's_estimate_of_the_k_sum's_error_in_the_conductance_percent": 0.4}}, "clean_boundary's_specific_resistance_fOhm_m2": {"r²SCAN": 0.25, "PBEsol": 0.247, "LAK": 0.255}, "added_resistance_fOhm_m2": {"r²SCAN": 0.065, "PBEsol": 0.058, "LAK": 0.077}, "added_as_percent_of_the_clean": {"r²SCAN": 26, "PBEsol": 23, "LAK": 30}, "agreement": "All 3 methods with a value have it raise the resistance, by 23% to 30%.", "in_r²SCAN": {"guest's_neighbours_within_1.25_times_its_shortest_bonds_A": {"Cu": [2.52, 2.52, 2.52, 2.52, 2.61, 2.61, 2.63, 2.63, 2.65, 3.06], "Al": [2.53, 2.53]}, "widening_over_the_clean_boundary_A": 0.1, "grains'_slide_from_the_start_A": 0.03, "largest_change_in_a_distance_under_3.5_A_from_the_start_A": 0.11, "guest's_Bader_charge_e": "left out, as the program doubted its basins"}, "notes_on_the_results": {"doubts": ["In r²SCAN and PBEsol and LAK this cell or the clean one lacks the second, refined self-consistent run, so their difference is less sure."]}}], "the_boundary": {"about": "In r²SCAN, for the clean boundary in the periodic bicrystal. A bond joins atoms within 3.05 Å. An atom is disturbed if its neighbours lie, as a root mean square, over a tenth of the shortest bond from their places in either grain.", "lattice_constants_A": [3.576, 3.576, 3.576], "energy_J_m2": 0.876, "excess_volume_A3_per_A2": 0.25, "repeat's_area_A2": 19.2, "the_boundary's_plane_is": "a glide plane", "disturbed_atoms_per_nm2": 41.7, "net_bonds_missing_per_nm2": 31.3, "shortest_distances_A": {"bicrystal": {"Cu–Cu": 2.36}, "bulk": {"Cu–Cu": 2.53}}}, "structure_at_5.21_guests_per_nm2": {"guest's_place_among_the_atoms_between_counted_from_0": 12, "repeat_in_the_plane_A": [[2.5284, 0.0, 0.0], [0.0, 7.5851, 0.0]], "lower_crystal": {"fills_the_heights_below_A": 3.101, "vectors_A": [[-2.5284, 0.0, 0.0], [0.0, -7.5851, 0.0], [1.2642, 2.107, 0.5959]], "atoms_A": [["Cu", 0.009, 6.744, 6.378]]}, "atoms_between_A": [["Cu", 1.273, 3.797, 3.4], ["Cu", 0.009, 5.907, 3.994], ["Cu", 1.273, 0.423, 4.594], ["Cu", 0.009, 2.527, 5.183], ["Cu", 1.273, 4.647, 5.779], ["Cu", 0.009, 6.748, 6.389], ["Cu", 1.273, 1.259, 6.981], ["Cu", 0.009, 3.378, 7.545], ["Cu", 1.273, 5.491, 8.172], ["Cu", 0.009, 0.0, 8.806], ["Cu", 1.273, 2.128, 9.331], ["Cu", 0.008, 4.234, 9.937], ["Al", 1.272, 6.275, 10.704], ["Cu", 0.008, 0.928, 11.172], ["Cu", 1.272, 2.993, 11.668], ["Cu", 0.008, 6.78, 12.819], ["Cu", 1.272, 4.702, 13.324], ["Cu", 0.008, 2.523, 13.78], ["Cu", 1.272, 0.491, 14.505], ["Cu", 0.007, 5.952, 15.127], ["Cu", 1.272, 3.803, 15.64], ["Cu", 0.007, 1.729, 16.26], ["Cu", 1.271, 7.213, 16.895], ["Cu", 0.007, 5.081, 17.455], ["Cu", 1.271, 2.985, 18.049], ["Cu", 0.007, 0.889, 18.662], ["Cu", 1.271, 6.355, 19.252], ["Cu", 0.007, 4.251, 19.842], ["Cu", 1.272, 2.149, 20.443], ["Cu", 0.007, 0.04, 21.037]], "upper_crystal": {"fills_the_heights_above_A": 21.336, "vectors_A": [[2.5284, 0.0, 0.0], [0.0, 7.5851, 0.0], [-1.2642, -2.107, 0.5959]], "atoms_A": [["Cu", 0.008, 0.882, 18.654]]}}, "notes_on_the_results": {"doubts": ["In r²SCAN the guest hardly binds to this boundary, if at all, so it wouldn't gather there. Its site lies 1.5 Å from the plane."]}, "run_times": ["r²SCAN relaxation between two leads, in our DFT code (54 atoms): 12 s on one H200.", "r²SCAN relaxation of a bicrystal and its third vector, in our DFT code, 2 runs (80 to 160 atoms): 39 to 104 s each on 32 vCPUs (AMD EPYC).", "r²SCAN relaxation of a bicrystal and its third vector, in our DFT code, 2 runs (80 to 160 atoms): 10 s each on one H200.", "r²SCAN relaxation between two leads, in our DFT code, 3 runs (54 to 216 atoms): 44 to 292 s each on 32 vCPUs (AMD EPYC).", "r²SCAN transmission in our DFT code (320 atoms): 379 s on one H100.", "PBEsol transmission in our DFT code (320 atoms): 315 s on one H100.", "LAK transmission in our DFT code (320 atoms): 423 s on one H100.", "r²SCAN transmission in our DFT code, 3 runs (80 to 160 atoms): 237 to 1,474 s each on 32 vCPUs (AMD EPYC).", "PBEsol transmission in our DFT code, 3 runs (80 to 160 atoms): 201 to 2,311 s each on 32 vCPUs (AMD EPYC, Intel Xeon).", "LAK transmission in our DFT code, 3 runs (80 to 160 atoms): 809 to 6,600 s each on 32 vCPUs (AMD EPYC, Intel Xeon).", "r²SCAN relaxation of a bicrystal and its third vector, in our DFT code, 2 runs (40 atoms): 14 to 70 s each on 16 vCPUs (AMD EPYC, Intel Xeon)."]}